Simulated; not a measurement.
{"formula": "Ag2HgSiTe3Se", "space_group": "Cm", "property": "point defect", "of": {"defect": "Se vacancy"}, "method": {"name": "HSE06 supercell at one k-point, with the atoms held where r²SCAN+rVV10 left them after a search in PBEsol, and corrected for its size", "program": "VASP 6.6.1, with our DFT code for the band gap and the permittivities, and pydefect 0.10.1 for the correction", "known_error": "Seven anion vacancies' levels were 0.5 eV from measured ones on average."}, "notes": ["The remaining notes are on the crystal's structure and ground state.", "r²SCAN+rVV10 puts Cu's and Ag's filled d levels too high, so such a compound's gap is typically 0.6 to 1.1 eV too narrow, and can close."], "caution": "Some of these results are doubtful; see the notes after them.", "values": {"host_band_gap_eV": 0.93, "stable_charges": [0], "further_charges_may_be_stable": true, "transition_levels": []}, "structure": {"cell": {"a": 8.889, "b": 8.701, "c": 7.447, "beta": 125.55}, "sites": [["Ag", "4b", 0, 0.2259, 0], ["Hg", "2a", 0.4059, 0, 0.4877], ["Si", "2a", 0.9628, 0, 0.532], ["Te", "2a", 0.3158, 0, 0.7897], ["Te", "4b", 0.3719, 0.2748, 0.27], ["Se", "2a", 0.8376, 0, 0.7218]], "relaxed_in": "r²SCAN+rVV10", "starting_structure": "a calculated one from the Open Quantum Materials Database"}, "ground_state": {"method": "r²SCAN+rVV10", "program": "our DFT code", "energy_above_hull_meV_per_atom": 45, "magnetic_order": "none"}, "notes_on_the_results": {"notes": ["Charges from +2 to 0 were calculated, in a supercell of 48 atoms whose images lie 11.5 Å apart. There, at one mean-value k-point, away from Γ, VASP relaxed six defect structures with PBEsol, and then, with r²SCAN+rVV10, the best at each charge that the defect held. A relaxation stops, often at its first step in the second functional, once it is predicted to gain under 4 meV more in the first or 8 meV in the second, and that gain is counted. One that runs out of steps may have up to 50 meV left. The size correction (after Kumagai and Oba) uses a static permittivity taken as 10.2 to 15.9 by axis. In our DFT code's perturbation theory with r²SCAN a polar vibration is too near zero in frequency to fix the permittivity, and that vibration is taken as real and very soft. That functional gives this crystal a direct gap of only 0.53 eV, so the permittivity is a rough one, from a coarse k-mesh that avoids the points of high symmetry.", "VASP then ran HSE06 on one of the defect's structures and on the perfect cell, with the atoms held. Those are the states that were stable in r²SCAN or might become so, and the hybrid hasn't tested any other charge. The valence-band top is the perfect cell's highest level, moved by r²SCAN's step from its k-point to the true top, and the gap of 0.9 eV is HSE06's by our DFT code. These values leave out spin–orbit coupling, which narrows the ground state's gap by 0.09 eV.", "The defect is neutral at every Fermi level, with no level found in the gap. No positive state was found to be stable in the gap. No negative state was found to be stable in the gap.", "Counting from the valence-band top, the study from r²SCAN+rVV10's energies, in the same gap, has no level in the gap.", "At a charge of 0, its nearest Si (at first 2.25 Å away) moves about 0.35 Å inwards, and its 2 nearest Ag (at first 2.60 Å away) move about 0.85 Å inwards.", "No run was made at a negative charge, since the search stops where PBEsol shows no level of the defect's own for more electrons, so such a state isn't ruled out.", "The remaining notes are on the crystal's structure and ground state.", "The crystal's relaxation moved far from the starting structure."]}, "run_times": {"this_property": ["Our DFT code, r²SCAN single point, 2 runs (8 atoms): 20 s (36 k-points) and 98 s (180 k-points) on 4 vCPUs (Intel Xeon).", "Our DFT code, r²SCAN single point with band energies, 2 runs (8 atoms, 100 k-points): 19 s (bands at 5 k-points) and 61 s (bands at 177 k-points) on 4 vCPUs (Intel Xeon).", "Our DFT code, HSE06 single point with band energies (8 atoms, 75 k-points, bands at 3 k-points): 2.3 min on 16 vCPUs (Intel Xeon).", "Our DFT code, HSE06 single point (8 atoms, 75 k-points): 2.2 min on 16 vCPUs (AMD EPYC).", "Our DFT code, r²SCAN single point with band energies (8 atoms, 75 k-points, bands at 4 k-points): 15 s on 4 vCPUs (AMD EPYC).", "Our DFT code, r²SCAN DFPT permittivity and Born charges with their ground state (8 atoms, 32 k-points): 5.7 min on 4 vCPUs (AMD EPYC 9R45).", "Our DFT code, r²SCAN DFPT Γ-point phonons with their ground state (8 atoms, 32 k-points): 38 min on 4 vCPUs (Intel Xeon 6975P-C).", "pydefect, finite-size charge corrections, 3 runs: 2 s each on 4 vCPUs, summing to 6 s.", "Its runs, timed or not, include those on the perfect crystal, and the semilocal search for the defect's structures."]}}